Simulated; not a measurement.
{"formula": "K8In11", "space_group": "R-3c", "property": "electric field gradients and quadrupole couplings", "method": {"name": "r²SCAN", "program": "dft", "known_error": "In our tests on 74 crystals, 83 quadrupole couplings of various elements lay typically 10% from the measured ones, and within 25% four times in five, though small ones can be far off."}, "notes": ["The gradients are for atoms at rest. Vzz is the tensor's principal value of largest size. A coupling is the size of eQVzz/h, for the isotope's tabulated quadrupole moment Q (Stone, IAEA, INDC(NDS)-0833, 2021). A site's number counts its element's sites in the structure's order.", "Spin–orbit coupling is left out, which can move the gradients at and beside In. In our tests it moved some heavy elements' by next to nothing, and Bi's in Bi₂Se₃ by over half."], "caution": "Some of these results are doubtful; see the notes after them.", "structure": {"cell": {"a": 10.021, "c": 50.842}, "sites": [["K", "12c", 0, 0, 0.0795], ["K", "36f", 0.0307, 0.2968, 0.1451], ["In", "12c", 0, 0, 0.2003], ["In", "18e", 0.7923, 0, 0.25], ["In", "36f", 0.01, 0.2941, 0.2196]], "relaxed_in": "r²SCAN", "starting_structure": "a calculated one from the Materials Project"}, "values": {"sites": {"K1": {"Vzz_1e21_V_per_m2": 1.87, "asymmetry": 0.0, "isotope": "39K", "quadrupole_coupling_size_MHz": 2.72, "highest_NQR_line_MHz": 1.36}, "K2": {"Vzz_1e21_V_per_m2": 1.54, "asymmetry": 0.72, "isotope": "39K", "quadrupole_coupling_size_MHz": 2.25, "highest_NQR_line_MHz": 1.22}, "In1": {"Vzz_1e21_V_per_m2": -2.18, "asymmetry": 0.0, "Vzz_axis": "along c", "isotope": "115In", "quadrupole_coupling_size_MHz": 40.7, "highest_NQR_line_MHz": 6.79}, "In2": {"Vzz_1e21_V_per_m2": 8.31, "asymmetry": 0.82, "Vzz_axis": "at right angles to c", "isotope": "115In", "quadrupole_coupling_size_MHz": 155, "highest_NQR_line_MHz": 24.4}, "In3": {"Vzz_1e21_V_per_m2": -6.82, "asymmetry": 0.8, "Vzz_axis": "at 30° to its shortest bond (to In)", "isotope": "115In", "quadrupole_coupling_size_MHz": 127, "highest_NQR_line_MHz": 20.1}}}, "ground_state": {"method": "r²SCAN", "program": "dft", "energy_above_hull_meV_per_atom": 0, "magnetic_order": "none"}, "notes_on_the_results": {"notes": ["By Löwdin's projections, In1's p orbital along the axis of Vzz holds 0.81 electrons, and the two across it 0.68 each on average; In2's p orbital along the axis of Vzz holds 0.67 electrons, and the two across it 0.69 each on average; In3's p orbital along the axis of Vzz holds 0.85 electrons, and the two across it 0.68 each on average. These counts move charge from anions to cations, so they compare only between sites with like neighbours, and to about 0.03 electron. In our tests an imbalance of under 0.2 electron followed the gradient poorly.", "At K1 and K2, a coarser mesh of k-points may change the gradient by up to a quarter, or by 0.04 × 10²¹ V/m² where it is small.", "Where the asymmetry is near 1, Vzz's sign and axis say little.", "The remaining notes are on the crystal's structure and ground state.", "The ground state's Fermi level lies about 0.3 eV above a gap of about 0.5 eV, with 2 electrons between them for every 38 atoms."]}, "run_times": {"this_property": ["r²SCAN single point with electric field gradients, 2 runs (38 atoms): 37 s (75 k-points) and 38 s (32 k-points) on 16 vCPUs.", "r²SCAN single point (38 atoms, 64 k-points): 85 s on 16 vCPUs (Intel Xeon).", "Together these used 43 vCPU-minutes."]}}